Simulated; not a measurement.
{"formula": "C14H12O2", "space_group": "P-1", "property": "band gap", "method": {"name": "HSE06, without phonons or spin–orbit coupling, but for the values that name the coupling", "program": "dft", "known_error": "In our tests on crystals of molecules or rare-gas atoms, HSE06's gap was 2 to 4.6 eV narrower than our G₀W₀'s and 3.8 narrower than one measured band gap, though 0.3 above one edge of absorption."}, "notes": ["HSE06's band edges were sought on its k-mesh, at points where the ground state's bands lie at or near their edges, and where its own levels pointed to a narrower gap. So a place that symmetry doesn't fix is usually taken from those bands, and is only rough.", "Coordinates of k are in the reciprocal axes of the conventional cell."], "values": {"band_gap_eV": 4.19, "gap_type": "indirect", "valence_top_at": "zone-boundary point k = (0.5, 0.5, 0)", "conduction_bottom_at": "near k = (0.14, −0.21, 0.05)", "least_direct_gap_eV": 4.25, "least_direct_gap_at": "near k = (0.28, −0.22, 0.07)", "band_gap_with_spin_orbit_eV": 4.19}, "structure": {"cell": {"a": 8.138, "b": 8.837, "c": 8.893, "alpha": 77.83, "beta": 67.56, "gamma": 64.32}, "sites": [["C", "2i", 0.0122, 0.2898, 0.0841], ["C", "2i", 0.0404, 0.7772, 0.6302], ["C", "2i", 0.0462, 0.2972, 0.2242], ["C", "2i", 0.1027, 0.7912, 0.9122], ["C", "2i", 0.1561, 0.858, 0.6242], ["C", "2i", 0.169, 0.3859, 0.2202], ["C", "2i", 0.1848, 0.8649, 0.766], ["C", "2i", 0.2605, 0.1046, 0.7177], ["C", "2i", 0.3456, 0.8626, 0.1819], ["C", "2i", 0.3707, 0.334, 0.6765], ["C", "2i", 0.3741, 0.6955, 0.2315], ["C", "2i", 0.3965, 0.1671, 0.7291], ["C", "2i", 0.4605, 0.9314, 0.2007], ["C", "2i", 0.4843, 0.4027, 0.6973], ["H", "2i", 0.0155, 0.7737, 0.5198], ["H", "2i", 0.0771, 0.3477, -0.0299], ["H", "2i", 0.0793, 0.5163, 0.2541], ["H", "2i", 0.1273, 0.7979, 1.0216], ["H", "2i", 0.2217, 0.9158, 0.5108], ["H", "2i", 0.2475, 0.3252, 0.307], ["H", "2i", 0.2338, 0.9402, 0.1286], ["H", "2i", 0.2731, 0.3887, 0.0986], ["H", "2i", 0.2599, 0.4089, 0.6216], ["H", "2i", 0.284, 0.6423, 0.2168], ["H", "2i", 0.4412, 0.0602, 0.1595], ["H", "2i", 0.462, 0.5327, 0.6579], ["O", "2i", 0.1203, 0.1908, 0.6762], ["O", "2i", 0.3063, 0.9389, 0.765]], "relaxed_in": "r²SCAN+rVV10", "starting_structure": "a measured one from the Crystallography Open Database"}, "ground_state": {"method": "r²SCAN+rVV10", "program": "dft", "energy_above_hull_meV_per_atom": 175, "band_gap_eV": 3.39, "magnetic_order": "none"}, "notes_on_the_results": {"notes": ["Spin–orbit coupling doesn't change the gap in r²SCAN on this structure, and so is taken not to change HSE06's.", "The remaining notes are on the crystal's structure and ground state.", "Its volume ends 9% smaller than in the measured structure from which it began. The calculation leaves out thermal and zero-point expansion."]}, "run_times": {"this_property": ["HSE06 single point with band energies (56 atoms, 12 k-points, bands at 8 k-points): 26 s on 16 vCPUs (AMD EPYC).", "r²SCAN single point, 2 runs (56 atoms): 8 s (3×3×3 k-mesh) and 14 s (80 k-points) on 16 vCPUs (AMD EPYC).", "r²SCAN single point with band energies, 3 runs (56 atoms, 3×3×3 k-mesh): from 11 s (bands at 30 k-points) to 27 s (bands at 108 k-points) on 16 vCPUs (AMD EPYC), summing to 57 s.", "r²SCAN+SOC single point with band energies (56 atoms, 3×3×3 k-mesh, with a search for the band edges over many further k-points): 21 s on 16 vCPUs (AMD EPYC).", "Together these used 34 vCPU-minutes.", "Of these, the runs added for a study of the band edges with spin–orbit coupling (methods run: r²SCAN, r²SCAN+SOC) used 27 vCPU-minutes.", "A calculation may also rest on runs that weren't added for it."]}}